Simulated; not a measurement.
{"formula": "K3Tm2SbTe6", "space_group": "C2/m", "property": "effective masses", "method": {"name": "r²SCAN+rVV10 without spin–orbit coupling or phonons, as the bare bands' conductivity masses, averaged over each edge's carriers at 300 K", "program": "Our DFT code and BoltzTraP2 26.3.1", "known_error": "We have no test with 4f electrons in the core, and in our tests against HSE06 with spin–orbit coupling, r²SCAN's mean masses were 8% off for the electrons of 12 semiconductors and 13% off for the holes of nine, which were mostly too light."}, "notes": ["A carrier's mass is the harmonic mean over directions.", "The distance to the next band is the least at one k-point, among the states within 0.1 eV of the edge.", "Spin–orbit coupling on its heavy atoms can change the masses markedly.", "Real 4f levels, which are left out, can lie within the gap, and then take the place of a band edge.", "Coordinates of k are in the reciprocal axes of the conventional cell.", "The remaining notes are on the crystal's structure and ground state.", "Tm is calculated as trivalent, with its 4f electrons held in the core, so their moment and levels are left out. Its PAW file is pslibrary's, regenerated with an added f projector that was set by agreement with VASP.", "Tm's empty 4f level may really lie below the conduction band, and narrow the gap.", "The gap in r²SCAN+rVV10 is usually too narrow, unless a real 4f level lies inside it.", "With spin–orbit coupling a gap in r²SCAN+rVV10 is usually too narrow, so it needn't be nearer the real one than the gap without.", "The ground state's values with spin–orbit coupling are our DFT code's without it, plus the changes that VASP finds in r²SCAN, since our DFT code can't add it with our PAW files that hold 4f electrons in the core."], "caution": "The crystal's structure or ground state is in some doubt; see the notes after the results.", "structure": {"cell": {"a": 7.684, "b": 13.307, "c": 8.476, "beta": 107.59}, "sites": [["K", "2a", 0, 0, 0], ["K", "4g", 0, 0.3348, 0], ["Tm", "4h", 0, 0.1668, 0.5], ["Sb", "2d", 0, 0.5, 0.5], ["Te", "4i", 0.2337, 0, 0.7075], ["Te", "8j", 0.2371, 0.3324, 0.708]], "relaxed_in": "r²SCAN+rVV10", "starting_structure": "a calculated one from the Alexandria database"}, "values": {"electron_mass_mₑ": 1.7, "electron_masses_by_direction_mₑ": {"at 11° from the normal to the ab plane": 1.1, "at 11° from a": 1.8, "along b": 3.2}, "electron_density_of_states_mass_mₑ": 3.6, "effective_density_of_conduction_states_at_300_K_per_cm3": 1.7e+20, "conduction_bottom_at": "zone-boundary point k = (0, 1, 0)", "distance_to_the_next_conduction_band_eV": 0.02, "hole_mass_mₑ": 1.1, "hole_masses_by_direction_mₑ": {"at 2° from a": 0.75, "along b": 0.83, "at 2° from the normal to the ab plane": 13}, "hole_density_of_states_mass_mₑ": 4.8, "effective_density_of_valence_states_at_300_K_per_cm3": 2.6e+20, "valence_top_at": "near k = (0.21, 0.08, 0)", "distance_to_the_next_valence_band_eV": 0.14}, "ground_state": {"method": "r²SCAN+rVV10", "program": "our DFT code", "energy_above_hull_meV_per_atom": 1, "magnetic_order_without_4f_moments": "none"}, "notes_on_the_results": {"notes": ["The remaining notes are on the crystal's structure and ground state.", "The ground state's band edges weren't searched for again with spin–orbit coupling, so its gap with that may be too wide."]}, "run_times": {"this_property": ["Our DFT code, r²SCAN+rVV10 single point with band energies, 6 runs (12 atoms, 3×3×3 k-mesh): from 13 s (bands at 52 k-points) to 31 s (bands at 283 k-points) on 16 vCPUs (Intel Xeon), summing to 2.4 min.", "Our DFT code, r²SCAN+rVV10 single point with band energies (12 atoms, 3×3×3 k-mesh, bands at 1 k-point): 15 s on 4 vCPUs (Intel Xeon).", "BoltzTraP2, band interpolation and Boltzmann transport (12 atoms, 9 bands, 626 irreducible k-points): 27 s on 4 vCPUs (Intel Xeon).", "Together these used 42 vCPU-minutes."]}}